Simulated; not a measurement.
{"formula": "Ti4In3Ga", "space_group": "P4/mmm", "property": "Bader charges", "method": {"name": "r²SCAN, with Bader's analysis of the density", "program": "our DFT code", "known_error": "In our tests on over 100 crystals, our DFT code's and VASP's mean charges of an element differed by 0.01 e in the median, and by about 0.3 e at most, in perchlorates, where our DFT code's match a calculation with all the electrons."}, "notes": ["Sites are numbered by element in the order of the structure's list, and are given only where an element's atoms differ by 0.05 e or more.", "A Bader charge is not an oxidation state: in a salt it's usually smaller, and in an alloy it also counts how the atoms share the space.", "Our own script averages the atoms' charges, and gives any maximum of the density on a bond between two like atoms of a non-metal or metalloid to those atoms.", "Electrons between the atoms, as in an electride, count as an atom's unless the density has a maximum there."], "caution": "The crystal's structure or ground state is in some doubt; see the notes after the results.", "structure": {"cell": {"a": 2.937, "c": 16.887}, "sites": [["Ti", "2g", 0, 0, 0.13], ["Ti", "2g", 0, 0, 0.3916], ["In", "1c", 0.5, 0.5, 0], ["In", "2h", 0.5, 0.5, 0.2606], ["Ga", "1d", 0.5, 0.5, 0.5]], "relaxed_in": "r²SCAN", "starting_structure": "a calculated one from the Alexandria database"}, "values": {"mean_charges_e": {"Ti": 0.89, "In": -0.83, "Ga": -1.05}, "charges_of_unlike_sites_e": {"Ti1": 0.86, "Ti2": 0.91}, "mean_basin_volumes_Å3": {"Ti": 13.5, "In": 24.0, "Ga": 19.9}}, "ground_state": {"method": "r²SCAN", "program": "our DFT code", "energy_above_hull_meV_per_atom": 18, "magnetic_order": "antiferromagnetic"}, "notes_on_the_results": {"notes": ["The remaining notes are on the crystal's structure and ground state.", "Only some starts reach its moments, and DFT often gives such a metal moments that the real one lacks, so this one's may not be real.", "In its magnetic order, a distortion strains the crystal by up to 0.5%, which is averaged out in the structure that is given."]}, "run_times": {"this_property": ["Our DFT code, r²SCAN single point with Bader charges (16 atoms, 288 k-points, spin-polarised): 2.2 min on 16 vCPUs (AMD EPYC)."]}}